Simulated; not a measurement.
{"formula": "Al2Te2BrCl", "space_group": "Cm", "property": "band gap under pressure", "method": {"name": "r²SCAN+rVV10, from cells of slightly less and more volume with the shape and atoms relaxed, at 0 K", "program": "dft", "known_error": "In our tests of r²SCAN on nine mostly stiff crystals without moments, the gap's dE/d ln V was on average 1.0 eV from the measured one and its dE/dP 7 meV per GPa, though a soft crystal's error per GPa can be many times that."}, "notes": ["Its molecules, chains or layers are only weakly bound to one another, so the modulus, and any slope per GPa, is rough.", "The slopes leave out spin–orbit coupling, which can change them.", "The remaining notes are on the crystal's structure and ground state.", "The gap in r²SCAN+rVV10 is typically 20 to 30% too narrow, by our tests.", "With spin–orbit coupling a gap in r²SCAN+rVV10 is usually too narrow, so it needn't be nearer the real one than the gap without."], "caution": "Some of these results are doubtful; see the notes after them.", "structure": {"cell": {"a": 15.067, "b": 4.053, "c": 6.277, "beta": 92.32}, "sites": [["Al", "2a", 0, 0, 0], ["Al", "2a", 0.3315, 0, 0.0796], ["Te", "2a", 0.4938, 0, 0.2709], ["Te", "2a", 0.838, 0, 0.8087], ["Br", "2a", 0.1094, 0, 0.7624], ["Cl", "2a", 0.2299, 0, 0.3016]], "relaxed_in": "r²SCAN+rVV10", "starting_structure": "a calculated one from the Open Quantum Materials Database"}, "values": {"gap_slope_with_pressure_meV_per_GPa": -72.1, "gap_slope_with_log_volume_eV": 0.9, "least_direct_gap_slope_with_log_volume_eV": -0.24, "hydrostatic_bulk_modulus_GPa": 12.5}, "ground_state": {"method": "r²SCAN+rVV10", "program": "dft", "energy_above_hull_meV_per_atom": 20, "band_gap_eV": 2.56, "band_gap_with_spin_orbit_eV": 2.36, "magnetic_order": "none"}, "notes_on_the_results": {"notes": ["With 2% less and more volume (steps of 0.02 in ln V), and the shape and atoms relaxed, the pressure changes by +0.27 and −0.23 GPa, which is a bulk modulus of 12.5 GPa. Each 1% of volume changes a by 0.27%, b by 0.15% and c by 0.57%, and the angles too.", "The r²SCAN+rVV10 gap changes by −19 meV when squeezed and by +17 meV when stretched, so dE/d ln V is 0.90 eV and dE/dP is −72.1 meV per GPa.", "The least direct gap changes by +5 meV when squeezed and by −4 meV when stretched, so its dE/d ln V is −0.24 eV and its dE/dP is 18.9 meV per GPa.", "A slope of under 1 eV in the volume is within the method's error, so even its sign is unsure.", "The remaining notes are on the crystal's structure and ground state.", "The crystal's relaxation moved far from the starting structure."]}, "run_times": {"this_property": ["r²SCAN+rVV10 relaxation in a fixed cell, 9 runs (6 atoms, 200 k-points): from 8 s (3 steps) to 30 s (6 steps) on 16 vCPUs (Intel Xeon), summing to 2.6 min.", "r²SCAN+rVV10 single point with band energies, 3 runs (6 atoms, 48 k-points, bands at 74 k-points): 12 to 14 s each on 4 vCPUs (Intel Xeon), summing to 38 s.", "Together these used 44 vCPU-minutes."]}}